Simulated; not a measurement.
{"formula": "Cs2Ta3Cl9", "space_group": "C2/m", "property": "orbital make-up of the electronic states", "method": {"name": "r²SCAN+rVV10, with Löwdin's projections of the states", "program": "our DFT code", "known_error": "In our tests on 61 crystals, our DFT code and VASP agreed within 0.05 eV on a centre and 1 point on a share nine times in ten, but another choice of orbitals often changes a share by 10 to 60% of itself, and typically moves a centre by 0.1 eV, or by 0.3 for an early metal's d and 0.7 for a metal's p."}, "notes": ["Our DFT code projects the states on free atoms' orbitals, made orthogonal by Löwdin's method, and our own script averages over energy, so counts and shares are approximate.", "A shell's centre is the mean energy of the middle 80% of its filled states, over all its element's atoms, and its marks are the means around their 10% and 90% points. Its count includes its share of the bonds, so a formally empty shell has one too.", "Energies are from the valence-band top, and states are counted down to −17 eV. A shell may have gaps between its marks, so its centre is a mean and needn't be a level. Weight in a distant band can pull a mark far out, and the centre too.", "The shares of the highest filled and the lowest empty state are means over any states that are degenerate with them. Those within 0.3 eV can differ, since a flatter band nearby can outweigh that state.", "The rest of the states lies in shells that aren't named, such as most elements' outer s, or in no orbital, as between the atoms. Most metals' empty p shells aren't projected on, so their neighbours' counts and shares take in part of that weight.", "The empty d shell of Cs isn't projected on, so the other atoms' shares take in part of that weight.", "These states are calculated without spin–orbit coupling, which would split Cs 5p and Ta 5d.", "The remaining notes are on the crystal's structure and ground state.", "The gap of a halide in r²SCAN+rVV10 is typically 25 to 35% too narrow, by our tests.", "With spin–orbit coupling a gap in r²SCAN+rVV10 is usually too narrow, so it needn't be nearer the real one than the gap without."], "caution": "The crystal's structure or ground state is in some doubt; see the notes after the results.", "structure": {"cell": {"a": 11.241, "b": 15.846, "c": 10.053, "beta": 120.37}, "sites": [["Cs", "8j", 0.1018, 0.1468, 0.326], ["Ta", "4i", 0.4126, 0, 0.1363], ["Ta", "8j", 0.1351, 0.409, 0.1358], ["Cl", "4g", 0, 0.2823, 0], ["Cl", "4i", 0.1738, 0, 0.6724], ["Cl", "4i", 0.3038, 0, 0.3046], ["Cl", "8j", 0.0568, 0.3903, 0.3228], ["Cl", "8j", 0.1931, 0.2065, 0.6918], ["Cl", "8j", 0.2352, 0.1097, 1.0004]], "relaxed_in": "r²SCAN+rVV10", "starting_structure": "a calculated one from the Alexandria database"}, "values": {"filled_shells": {"Cs 5p": {"electrons_per_atom": 6.0, "centre_eV": -8.54, "lower_mark_eV": -8.7, "upper_mark_eV": -8.0}, "Ta 5d": {"electrons_per_atom": 3.5, "centre_eV": -3.13, "lower_mark_eV": -6.3, "upper_mark_eV": -0.9}, "Cl 3p": {"electrons_per_atom": 5.4, "centre_eV": -4.44, "lower_mark_eV": -6.3, "upper_mark_eV": -2.5}}, "shares_within_0.3_eV_of_the_valence_band_top_percent": {"Ta 5d": 63, "Cl 3p": 30, "the rest": 6}, "shares_within_0.3_eV_of_the_conduction_band_bottom_percent": {"Ta 5d": 78, "Cl 3p": 16, "the rest": 6}, "shares_of_the_highest_filled_state_percent": {"Ta 5d": 64, "Cl 3p": 31, "the rest": 5}, "shares_of_the_lowest_empty_state_percent": {"Ta 5d": 73, "Cl 3p": 18, "the rest": 9}}, "ground_state": {"method": "r²SCAN+rVV10", "program": "our DFT code", "energy_above_hull_meV_per_atom": 0, "magnetic_order": "none"}, "notes_on_the_results": {"notes": ["The highest energy at which Cs 5p holds most of the states is −8.38 eV, and the next band begins 1.05 eV above that.", "The remaining notes are on the crystal's structure and ground state.", "The crystal's relaxation moved far from the starting structure."]}, "run_times": {"this_property": ["Our DFT code, r²SCAN+rVV10 single point with density of states (28 atoms, 3×3×3 k-mesh, 7×7×7 k-mesh for the density of states): 3.3 min on 16 vCPUs (Intel Xeon)."]}}